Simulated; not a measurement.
{"formula": "Fr6NiSi2O8", "space_group": "P-1", "property": "effective masses", "method": {"name": "r²SCAN+U without spin–orbit coupling or phonons, as the bare bands' conductivity masses, averaged over each edge's carriers at 300 K", "program": "The DFT code and BoltzTraP2 26.3.1", "known_error": "We have no test on bands as narrow as its holes', whose masses depend strongly on the functional and the U, and whose real carriers often hop as small polarons."}, "notes": ["A carrier's mass is the harmonic mean over directions.", "The distance to the next band is the least at one k-point, among the states within 0.1 eV of the edge.", "A density-of-states mass gives the effective density of states at 300 K, and can lie under the conductivity mass where a band isn't parabolic.", "Spin–orbit coupling on its heavy atoms can change the masses markedly.", "Values are capped at 50 mₑ. A heavier mass is only rough, and the interpolation's noise can make it far too light.", "Coordinates of k are in the reciprocal axes of the conventional cell.", "The remaining notes are on the crystal's structure and ground state.", "Nearly all the compounds of Fr from which the hull is built are copies of like elements' compounds, so a missing competing phase is likelier than usual.", "In a compound of low-spin Fe, Co or Ni without moments, the gap in r²SCAN+U can be too wide as well as too narrow."], "caution": "Some of these results are doubtful; see the notes after them.", "values": {"electron_mass_mₑ": 1.2, "electron_masses_by_direction_mₑ": {"at 5° from [1−1−1]": 1.1, "at 11° from [1−11]": 1.2, "at 14° from [110]": 1.3}, "electron_density_of_states_mass_mₑ": 0.83, "effective_density_of_conduction_states_at_300_K_per_cm3": 1.9e+19, "conduction_bottom_at": "Γ", "distance_to_the_next_conduction_band_eV": 0.02, "hole_mass_mₑ": 30, "hole_masses_by_direction_mₑ": {"at 15° from [1−1−1]": 16, "at 12° from [110]": 39, "at 16° from [1−11]": "over 50"}, "hole_density_of_states_mass_mₑ": 16, "effective_density_of_valence_states_at_300_K_per_cm3": 1.7e+21, "valence_top_at": "zone-boundary point k = (0, 0, 0.5)", "distance_to_the_next_valence_band_eV": 0.01}, "structure": {"cell": {"a": 7.077, "b": 7.177, "c": 8.153, "alpha": 88.02, "beta": 88.52, "gamma": 69.51}, "sites": [["Fr", "2i", 0.2021, 0.203, 0.5098], ["Fr", "2i", 0.2765, 0.2837, 0.0187], ["Fr", "2i", 0.3418, 0.6675, 0.3297], ["Ni", "1a", 0, 0, 0], ["Si", "2i", 0.2187, 0.7675, 0.7803], ["O", "2i", 0.011, 0.9714, 0.7679], ["O", "2i", 0.1818, 0.574, 0.7096], ["O", "2i", 0.2286, 0.7609, 0.9851], ["O", "2i", 0.4147, 0.8012, 0.6943]], "relaxed_in": "r²SCAN+U (U = 2.4 eV on Ni)", "starting_structure": "a guess, made by putting other elements into another crystal's structure, with its cell estimated from like compounds, by learned potentials and a fit to DFT's volumes"}, "ground_state": {"method": "r²SCAN+U", "program": "dft", "energy_above_hull_meV_per_atom": 12, "magnetic_order": "none"}, "notes_on_the_results": {"notes": ["Holes, whose edge lies at the zone-boundary point k = (0, 0, 0.5): 15.5 mₑ at 15° from [1−1−1], 38.6 at 12° from [110] and 110 at 16° from [1−11], with a harmonic mean of 30.0. Their density-of-states mass, with all bands and valleys, is 16.3 mₑ. At the edge's own wavevector, the next band lies 0.10 eV lower. Among the states within 0.1 eV of the edge, that vertical distance falls to about 0.01 eV.", "With spin–orbit coupling the conduction bottom is at a point near k = (0.23, 0.22, 0), so the electrons' masses may differ from these."]}, "run_times": {"this_property": ["r²SCAN+U single point with band energies, 5 runs (17 atoms, 120 k-points): from 64 s (bands at 302 k-points) to 2.1 min (bands at 320 k-points) on 16 vCPUs (Intel Xeon), summing to 7.9 min.", "BoltzTraP2, band interpolation and Boltzmann transport (17 atoms, 5 bands, 564 irreducible k-points): 5 s on 4 vCPUs (Intel Xeon).", "Together these used 2.1 vCPU-hours."]}}